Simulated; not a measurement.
{"material": "ZnO with Hf on 4.17% of the cation sites and compensating vacancies on 4.17% of the cation sites, stress-free", "series": ["ZnO with 2 X on cation sites and 2 cation vacancies, in a cell of 48 formula units, stress-free: the element X changes", "ZnO with n Hf on cation sites and n cation vacancies, in a cell of 48 formula units, stress-free: the number n changes"], "method": "Plane-wave PAW DFT in our DFT code, with static nuclei, in a neutral periodic cell of 48 formula units, Zn44Hf2O48. Structures were searched with the learned potential PET-MAD, which also proposed the steps, and relaxed on r²SCAN+rVV10's forces at the k-point (¼, ¼, ¼). Values in r²SCAN, PBEsol and LDA are each relaxed again in that functional, on its own lattice, and HSE06's are single points on the r²SCAN+rVV10 structures. Energies, gaps and charges are taken on four k-points that include Γ, after a search for lower electronic states, which also tries spin in the main method, and in the others if the gap is narrow. A gap is between the last filled and the first empty level there, a defect's included. The smooth cutoff is centred at 570 eV, or 510 eV in HSE06. The cell's size and c/a are free, and it keeps its hexagonal shape. The cations are in one fixed quasi-random arrangement. Coordinations are Hoppe's effective ones, with their weighted bond lengths. The dopants' and vacancies' sites aren't searched again in the reversed state, so it can differ in energy. Uniform reversal is a climbing elastic band on which the columns of atoms along c are held in step. The atoms are otherwise free. A barrier is its top over the starting state. That top wasn't tested for a second unstable direction, so a lower way may lie beside it. The polarisation is half the charge that a reversal moves along c, by Berry phases. Those phases, and the images' and the reversed state's energies, are at (¼, ¼, ¼). The steepest slope is the field along c at which the band's own path would run downhill throughout. Nothing is relaxed in a field, so it only estimates the intrinsic coercive field. Real films switch by nuclei and moving walls, at lower fields. The free path holds no atoms, and its barrier depends on the cell's size. It was searched with PET-MAD, on which its way between the saddles rests. The other methods have only the saddle that is highest in the main one.", "known_errors": ["The checks against measurements give mean differences, for r²SCAN+rVV10 unless another method is named. Our marks were set beforehand. A value's is in brackets, and changes between compositions or stresses have to be within 50% of their size, with 80% going the right way.", "The polarisation, against the remanent one of AlScN, AlBN, AlYN, AlGdN, GaScN and ZnMgO films: 7% off on 15 values (mark 10%); the changes are 37% off; 6 of 6 go the right way. This met our marks.", "The steepest slope of a uniform reversal's energy against its polarisation, in stress-free cells, against alloy films' coercive fields: 4.0 times as large on 9 values (mark 50%). This missed our marks. In clamped AlScN it's 6 times. Films switch by nuclei and moving walls.", "That slope's relative changes, against those of coercive fields: the changes are 39% off; 12 of 14 go the right way. This met our marks.", "Barriers have no measured values. Other dopants weren't checked, nor the effects of vacancies.", "VASP's r²SCAN+rVV10 differs by 1% on 6 barriers (of 228 meV per formula unit on average).", "In undoped crystals, on 24 barriers (of 409 meV per formula unit on average), the differences from the RPA are 3% for r²SCAN+rVV10, 4% for r²SCAN, 8% for PBEsol, 4% for LDA and 2% for HSE06.", "The free path is searched twice, the second time harder, and the lower sound one is kept. ", "Our DFT code warns that the Berry phases' mesh is coarse, but 2×2×4 k-points changed 7 polarisations by 0.2% at most.", "Another quasi-random arrangement of the dopants changed 12 uniform barriers by 4% on average, and 19 meV per formula unit at most."], "doubts": ["Some of these results are doubtful; see the notes after them."], "starting_state": {"r²SCAN+rVV10": {"a_A": 3.247, "c_A": 5.131, "c_over_a": 1.58, "mean_u": 0.3878, "least_and_most_buckling_of_a_column_A": [0.33, 0.64], "volume_per_cation_site_A3": 23.43, "by_element": {"Zn": {"coordination": 4.0, "bond_A": 1.965, "bader_charge_e": 1.29}, "Hf": {"coordination": 4.0, "bond_A": 1.973, "bader_charge_e": 2.58}, "O": {"coordination": 3.8, "bond_A": 1.966, "bader_charge_e": -1.29}}}, "gap_eV": {"r²SCAN+rVV10": 1.01, "HSE06": 2.26}}, "uniform_reversal": {"by the layered hexagonal structure": {"motion": "Each buckled layer flattens, and buckles the other way.", "barrier_meV_per_formula_unit": {"r²SCAN+rVV10": 71.1, "r²SCAN": 80.5, "PBEsol": 84.1, "LDA": 85.1, "HSE06": 87.3}, "polarisation_uC_per_cm2": {"r²SCAN+rVV10": 76.8, "r²SCAN": 76.6, "PBEsol": 77.6, "LDA": 79.9}, "steepest_slope_as_a_field_there_and_back_MV_per_cm": {"r²SCAN+rVV10": [11.2, 10.4], "r²SCAN": [12.6, 12.3], "PBEsol": [12.9, 13.0], "LDA": [13.1, 12.8]}, "reversed_state's_energy_meV_per_formula_unit": {"r²SCAN+rVV10": 16.5, "r²SCAN": 13.7, "PBEsol": 12.6, "LDA": 15.4}, "r²SCAN+rVV10": {"anions'_mean_travel_against_the_cations_A": 1.138, "effective_charge_of_an_anion_over_that_travel_e": -1.97, "images": {"charge_switched_uC_per_cm2": [0.0, 5.6, 12.7, 22.3, 36.2, 56.9, 84.5, 105.1, 121.5, 133.5, 142.3, 148.8, 153.7], "energy_meV_per_formula_unit": [0.0, 4.0, 14.7, 30.2, 48.5, 64.8, 71.4, 67.5, 56.3, 42.5, 29.6, 20.2, 16.5], "largest_force_left_eV_per_A": 0.04}}, "top": {"r²SCAN+rVV10": {"a_A": 3.417, "c_A": 4.48, "c_over_a": 1.311, "mean_u": 0.5066, "least_and_most_buckling_of_a_column_A": [-0.06, 0.19], "volume_per_cation_site_A3": 22.65, "by_element": {"Zn": {"coordination": 4.2, "bond_A": 2.012, "bader_charge_e": 1.31}, "Hf": {"coordination": 4.5, "bond_A": 2.0, "bader_charge_e": 2.6}, "O": {"coordination": 4.1, "bond_A": 2.012, "bader_charge_e": -1.31}}}, "gap_eV": {"r²SCAN+rVV10": 1.33, "HSE06": 2.61}}}}, "lowest_free_path_found": {"search": "PET-MAD relaxed 10 paths, towards 1 reversed state. The one that was kept, by its r²SCAN+rVV10 top, began as the route by the layered hexagonal structure, taken as a moving front. It has 1 high summit in PET-MAD, of which r²SCAN+rVV10 refined 1.", "barrier_meV_per_formula_unit": {"r²SCAN+rVV10": 65.6, "HSE06": 80.7}, "r²SCAN+rVV10": {"barrier_eV_per_cell": 3.15, "barrier_over_the_lowest_uniform_one": 0.92, "columns_at_the_top": {"under a fifth of the way": 1, "on their way": 23, "over four fifths of the way": 0}}, "top": {"r²SCAN+rVV10": {"a_A": 3.408, "c_A": 4.512, "c_over_a": 1.324, "mean_u": 0.4999, "least_and_most_buckling_of_a_column_A": [-0.15, 0.22], "volume_per_cation_site_A3": 22.69, "by_element": {"Zn": {"coordination": 4.2, "bond_A": 2.007, "bader_charge_e": 1.31}, "Hf": {"coordination": 4.8, "bond_A": 2.013, "bader_charge_e": 2.61}, "O": {"coordination": 4.1, "bond_A": 2.009, "bader_charge_e": -1.31}}}, "gap_eV": {"r²SCAN+rVV10": 1.37, "HSE06": 2.65}}}, "changes": {"from": "ZnO, stress-free", "the barrier to uniform reversal by the layered hexagonal structure, in meV per formula unit": {"r²SCAN+rVV10": -36.5, "r²SCAN": -38.3, "PBEsol": -37.6, "LDA": -39.3, "HSE06": -43.9, "methods_agree_on_the_sign": "yes"}, "the barrier on the lowest free path found, in meV per formula unit": {"r²SCAN+rVV10": -1.3, "HSE06": 25.0, "methods_agree_on_the_sign": "too close to tell among these, but there is no value in r²SCAN, PBEsol and LDA"}, "the polarisation that reverses by the layered hexagonal structure, in μC/cm²": {"r²SCAN+rVV10": -8.6, "r²SCAN": -8.3, "PBEsol": -8.0, "LDA": -8.4, "methods_agree_on_the_sign": "yes"}}, "r²SCAN+rVV10_structure_at_the_top_by_the_layered_hexagonal_structure": {"cell_A": [[10.251, 0.0, 0.0], [0.0, 11.837, 0.0], [0.0, 0.0, 8.959]], "fractional_positions": {"Zn": "0.9994 0.0027 0.9629; 0.1746 0.2462 0.9907; 0.0006 0.1665 0.2176; 0.1648 0.4192 0.2165; 0.9990 0.0026 0.4732; 0.1725 0.2506 0.4466; 0.0060 0.1701 0.7189; 0.1674 0.4118 0.7196; 0.0002 0.4973 0.9667; 0.1656 0.7503 0.9633; 0.0015 0.6651 0.2175; 0.1575 0.9128 0.2037; 0.0005 0.4974 0.4693; 0.1643 0.7506 0.4725; 0.0020 0.6636 0.7185; 0.1705 0.9203 0.7300; 0.3419 0.0041 0.0010; 0.4956 0.2464 0.9895; 0.4937 0.4171 0.2171; 0.4998 0.2506 0.4485; 0.3350 0.1673 0.7373; 0.4945 0.4119 0.7192; 0.3314 0.5007 0.9657; 0.4929 0.7564 0.9713; 0.3257 0.6668 0.2186; 0.3313 0.5016 0.4705; 0.4950 0.7557 0.4673; 0.3338 0.6674 0.7181; 0.5010 0.9216 0.7367; 0.6606 0.9990 0.9885; 0.8330 0.2462 0.9655; 0.6695 0.1674 0.2161; 0.8367 0.4106 0.2185; 0.6670 0.0005 0.4491; 0.8336 0.2452 0.4709; 0.6624 0.1655 0.7207; 0.8360 0.4128 0.7178; 0.6656 0.4932 0.9548; 0.8381 0.7534 0.9539; 0.8370 0.9222 0.2162; 0.6662 0.4917 0.4812; 0.8402 0.7546 0.4825; 0.6639 0.6674 0.7144; 0.8299 0.9235 0.7200", "Hf": "0.3383 0.0032 0.4414; 0.6683 0.6661 0.2217", "O": "0.0014 0.0007 0.2274; 0.1548 0.2582 0.2216; 0.0039 0.1674 0.4763; 0.1669 0.4179 0.4755; 0.0009 0.9999 0.7212; 0.1693 0.2501 0.7265; 0.0009 0.1666 0.9719; 0.1669 0.4176 0.9725; 0.9958 0.5023 0.2238; 0.1622 0.7493 0.2264; 0.9993 0.6654 0.4749; 0.1684 0.9178 0.4781; 0.9997 0.4990 0.7243; 0.1657 0.7507 0.7218; 0.9989 0.6661 0.9729; 0.1679 0.9172 0.9690; 0.3213 0.9887 0.2293; 0.5149 0.2584 0.2223; 0.3363 0.1679 0.4738; 0.4980 0.4193 0.4739; 0.3338 0.0000 0.7071; 0.5007 0.2513 0.7261; 0.3350 0.1628 0.9589; 0.4985 0.4195 0.9739; 0.3309 0.5024 0.2251; 0.4980 0.7360 0.2271; 0.3322 0.6698 0.4744; 0.5030 0.9178 0.4758; 0.3324 0.5019 0.7231; 0.5020 0.7485 0.7218; 0.3320 0.6683 0.9739; 0.4975 0.9165 0.9573; 0.6780 0.0045 0.2215; 0.8357 0.2492 0.2262; 0.6653 0.1659 0.4777; 0.8333 0.4153 0.4736; 0.6670 0.0007 0.7268; 0.8341 0.2489 0.7225; 0.6664 0.1664 0.9705; 0.8319 0.4159 0.9744; 0.6690 0.4994 0.2263; 0.8361 0.7530 0.2262; 0.6694 0.6666 0.4607; 0.8343 0.9168 0.4760; 0.6669 0.5021 0.7216; 0.8310 0.7484 0.7218; 0.6683 0.6665 0.9874; 0.8347 0.9157 0.9722"}}, "notes_on_the_results": {"doubts": ["In r²SCAN, PBEsol and LDA no saddle was found near the free path's top, so it has no value there."]}, "run_times": ["one route's r²SCAN+rVV10 relaxations and elastic bands in our DFT code, with starts and steps from PET-MAD (94 atoms): 764 s on 8 vCPUs (AMD EPYC 9755).", "a search for paths with PET-MAD, and its r²SCAN+rVV10 saddles in our DFT code, 2 runs (94 atoms): 2,479 to 6,909 s each on 16 vCPUs (AMD EPYC 9755).", "r²SCAN+rVV10 single points in our DFT code, with a search for lower electronic states and Bader charges (94 atoms): 1,196 s on 8 vCPUs (AMD EPYC 9755).", "the phases, bands and saddle relaxed again in r²SCAN, in our DFT code, with steps from PET-MAD (94 atoms): 647 s on 8 vCPUs (AMD EPYC 9755).", "r²SCAN single points in our DFT code, with a search for lower electronic states (94 atoms): 374 s on 8 vCPUs (Intel Xeon 6975P-C).", "the phases, bands and saddle relaxed again in PBEsol, in our DFT code, with steps from PET-MAD (94 atoms): 439 s on 8 vCPUs (AMD EPYC 9755).", "PBEsol single points in our DFT code, with a search for lower electronic states (94 atoms): 364 s on 8 vCPUs (AMD EPYC 9755).", "the phases, bands and saddle relaxed again in LDA, in our DFT code, with steps from PET-MAD (94 atoms): 517 s on 8 vCPUs (AMD EPYC 9755).", "LDA single points in our DFT code, with a search for lower electronic states (94 atoms): 320 s on 8 vCPUs (AMD EPYC 9755).", "HSE06 single points in our DFT code, with a search for lower electronic states (94 atoms): 60 s on one H100.", "r²SCAN+rVV10 single points in our DFT code, with a search for lower electronic states and Berry phases (94 atoms): 681 s on 8 vCPUs (AMD EPYC 9755).", "r²SCAN single points in our DFT code, with a search for lower electronic states and Berry phases (94 atoms): 543 s on 8 vCPUs (AMD EPYC 9755).", "PBEsol single points in our DFT code, with a search for lower electronic states and Berry phases (94 atoms): 202 s on 8 vCPUs (AMD EPYC 9755).", "LDA single points in our DFT code, with a search for lower electronic states and Berry phases (94 atoms): 141 s on 8 vCPUs (AMD EPYC 9755)."]}